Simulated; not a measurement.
{"formula": "ZnIn2Te3Se", "space_group": "P1", "property": "point defect", "of": {"defect": "Zn vacancy"}, "method": {"name": "r²SCAN+rVV10 supercell at one k-point, searched from several starting structures in PBEsol, corrected for its size, and set against HSE06's band edges", "program": "VASP 6.6.1, with our DFT code for the band edges and the permittivity, and pydefect 0.10.1 for the correction", "known_error": "This sort of defect wasn't checked systematically, but donors' levels deeper than 0.1 eV were 0.4 eV from measured ones on average, and anion vacancies' 0.6 eV, and localised holes were up to 0.8 eV too deep; formation energies were 0.5 eV off for Schottky and Frenkel pairs, nearly all in halides, and a like calculation of neutral oxygen vacancies was 0.8 eV off."}, "notes": ["Charges from +4 to −2 were calculated, in a supercell of 49 atoms whose images lie 11.3 Å apart. There, at one mean-value k-point, away from Γ, VASP relaxed 51 defect structures with PBEsol, and then, with r²SCAN+rVV10, the best at each charge that the defect held. A relaxation stops, often at its first step in the second functional, once it is predicted to gain under 4 meV more in the first or 8 meV in the second, and that gain is counted. One that runs out of steps may have up to 50 meV left. The size correction (after Kumagai and Oba) uses a static permittivity of 11.1 to 11.8 by axis.", "At a charge of 0 or above, the vacancy's holes can bond the anions around it in many ways. So further starting structures brought those anions together, or moved one towards the empty site. The most promising new structures, if any, were also relaxed in r²SCAN+rVV10, and count where it finds them clearly lower. A still lower one isn't ruled out.", "Each charge's spin was chosen at a k-point that splits degenerate levels, and in PBEsol unless another came close there, so a higher one may be the true one. Only the nearest neighbours are listed, so longer bonds may be left out.", "The remaining notes are on the crystal's structure and ground state.", "The gap in r²SCAN+rVV10 is typically 20 to 30% too narrow, by our tests.", "With spin–orbit coupling a gap in r²SCAN+rVV10 is usually too narrow, so it needn't be nearer the real one than the gap without."], "caution": "Some of these results are doubtful; see the notes after them.", "structure": {"cell": {"a": 6.047, "b": 6.06, "c": 7.409, "alpha": 65.96, "beta": 65.98, "gamma": 89.43}, "sites": [["Zn", "1a", 0, 0, 0], ["In", "1a", 0.2355, 0.7572, 0.4841], ["In", "1a", 0.4818, 0.5195, 0.9975], ["Te", "1a", 0.393, 0.3567, 0.7263], ["Te", "1a", 0.6425, 0.1416, 0.2621], ["Te", "1a", 0.8585, 0.9348, 0.7283], ["Se", "1a", 0.0877, 0.6283, 0.247]], "relaxed_in": "r²SCAN+rVV10", "starting_structure": "a calculated one from the Open Quantum Materials Database"}, "values": {"host_band_gap_eV": 1.64, "stable_charges": [0, -1, -2], "further_charges_may_be_stable": true, "transition_levels": [{"charges": "0/-1", "above_valence_band_eV": null, "below_conduction_band_eV": null}, {"charges": "-1/-2", "above_valence_band_eV": 0.84, "below_conduction_band_eV": 0.8, "kind": "hole localised at the defect"}], "formation_energy_with_fermi_level_at_valence_band_top_eV": {"0": 1.64, "-1": 1.71, "-2": 2.56}, "formation_energy_with_fermi_level_in_mid_gap_eV": 0.89, "growth_for_these_energies": {"favours_the_defect": "most", "chemical_potentials_from_elements_at_0_K_eV": {"Zn": -1.2}, "in_equilibrium_with": ["the phases into which the crystal would decompose, in its place", "solid ZnIn₂Te₄ from the Materials Project", "solid In₂Te₃ from our own calculations", "solid In₂Te₅ from the Materials Project"]}, "opposite_growth": {"chemical_potentials_from_elements_at_0_K_eV": {"Zn": -0.83}, "in_equilibrium_with": ["the phases into which the crystal would decompose, in its place", "solid ZnIn₂Se₄ from the Materials Project", "solid ZnIn₂Te₄ from the Materials Project", "solid InTe (structure by analogy)", "solid ZnSe from the Materials Project"], "adds_to_formation_energy_eV": 0.36}, "unpaired_electrons": {"0": 2, "-1": 1, "-2": 0}, "capture_of_a_carrier": {"charge_before": -1, "captures": "electron", "zero_phonon_line_eV": 0.8, "relaxation_energy_eV": 0.26, "mean_phonon_energy_meV": 15, "huang_rhys_factor": 17.8, "classical_barrier_to_nonradiative_capture_eV": 0.28, "emission_peak_if_radiative_eV": 0.54, "emission_width_at_300_K_eV": 0.28}}, "ground_state": {"method": "r²SCAN+rVV10", "program": "our DFT code", "energy_above_hull_meV_per_atom": 9, "magnetic_order": "none"}, "notes_on_the_results": {"notes": ["Aligned by the mean electrostatic potential, HSE06's valence-band top lies 0.21 eV below r²SCAN+rVV10's, and its conduction-band bottom 0.18 eV above r²SCAN+rVV10's, whose gap is 1.25 eV with the supercell's settings. These values leave out spin–orbit coupling, which narrows the ground state's gap by 0.21 eV. Unless it is said below, a deep level stays put while those edges move, so its depth changes by that edge's shift.", "The level (0/−1) isn't settled, since if the localised hole comes out too deep, it comes out too near the valence band. The crossing (0/−2) doesn't depend on that, and lies 0.46 eV above the valence-band top. At the level (−1/−2) the hole is localised on a pair of Te that were 4.01 Å apart. Its energy is taken from the orbital that it empties, in the distorted cell with that orbital filled, since r²SCAN would spread it out, and moves with the valence-band top from r²SCAN to HSE06. At a charge of 0 the hole has a wide orbital made of the band's own states, so that hole's energy is counted from the valence-band top, and moves with it from r²SCAN to HSE06. It isn't clear whether one of its orbitals shifts with a band edge from r²SCAN to HSE06, which leaves its donor level unsettled.", "At a charge of −2, its nearest Se (at first 2.47 Å away) moves about 0.05 Å inwards, and its 3 nearest Te (at first 2.65 Å away) move about 0.2 Å inwards. At a charge of 0, with two unpaired electrons and 58% of the atoms' spin on three Te, its nearest Se (at first 2.47 Å away) moves about 0.05 Å outwards, and its 3 nearest Te (at first 2.65 Å away) move by up to 0.7 Å inwards. At a charge of +2, one Te atom nearby moves 1.9 Å towards the site, and then has 2 Te at 2.83 to 2.95 Å and 1 In at 3.06 Å, and 4 atoms have between them formed 3 Te–Te bonds of 2.83 to 3.30 Å. At a charge of −1 the defect has the localised hole. It is shared by two Te, which close from 4.01 to 3.61 Å and hold 34% and 32% of its orbital.", "These energies put the crystal 9 meV per atom above its competing phases of other formulas, which is within the functional's error, so it is taken as level with them, which narrows the chemical potentials' range or fixes them.", "At a charge of −1 the defect can capture an electron from the conduction-band bottom, which frees 0.80 eV. The atoms then move, by 5.8 amu^½ Å in mass-weighted distance, and give 0.26 eV to phonons, so the emission peaks at 0.54 eV. Of that relaxation, 0.03 eV is the correction for the cell's size, mostly for the ions' polarisation beyond it. The motion and its forces are only those within the cell. By the forces that set off that motion, the phonons' mean energy is 15 meV, and so the Huang–Rhys factor is 18. That makes the band 0.14 eV wide at half its height in the cold, and 0.28 eV at 300 K. The two states' parabolas cross 0.28 eV up, which is the classical barrier to capture without light. Any error in HSE06's gap passes into these energies. Stiff modes rule the phonons' mean energy, so the Huang–Rhys factor is a lower bound. In our tests in GaN, this method's emission peaks were 0.15 to 0.9 eV too low.", "The energy at a charge of +2 turns on whether one of its orbitals shifts with a band edge from r²SCAN to HSE06, so neither that nor its levels are settled. Whether a charge more positive than 0 is stable isn't known, since that turns on an energy that this method can't give.", "These numbers aren't settled, and are only for information. With the Fermi level at the valence-band top, the formation energy came out at 2.62 eV at a charge of +4, 1.87 eV at +3 and 1.54 eV at +2. Counted from the valence-band top, the runs put the level (+2/0) at 0.05 eV and the level (0/−1) at 0.07 eV.", "With the Fermi level less than 0.36 eV below the conduction-band bottom its energy is below zero, so it would form until it had pushed the Fermi level back."]}, "run_times": {"this_property": ["Our DFT code, r²SCAN single point, 2 runs (7 atoms): 15 s (48 k-points) and 35 s (180 k-points) on 4 vCPUs (AMD EPYC).", "Our DFT code, r²SCAN single point with band energies (7 atoms, 48 k-points, bands at 196 k-points): 14 s on 16 vCPUs (AMD EPYC).", "Our DFT code, r²SCAN single point with band energies (7 atoms, 48 k-points, bands at 22 k-points): 16 s on 4 vCPUs (AMD EPYC).", "Our DFT code, HSE06 single point with band energies (7 atoms, 100 k-points, bands at 3 k-points): 2.4 min on 32 vCPUs (Intel Xeon).", "Our DFT code, r²SCAN single point with band energies (7 atoms, 100 k-points, bands at 4 k-points): 20 s on 4 vCPUs (Intel Xeon).", "Our DFT code, r²SCAN DFPT Γ-point phonons, permittivity and Born charges with their ground state (7 atoms, 120 k-points, 448-point k-mesh for the density and further k-points of its own for the field's response): 4.7 min on 16 vCPUs (Intel Xeon).", "pydefect, finite-size charge corrections, 52 runs: 2 s each on 4 vCPUs (Intel Xeon), summing to 1.7 min.", "Its runs, timed or not, include those on the perfect crystal, and any on an element, but not those behind its hull of competing phases."]}}